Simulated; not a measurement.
{"formula": "Cs5Ce2F12", "space_group": "C2/m", "property": "band gap", "method": {"name": "HSE06, without phonons or spin–orbit coupling", "program": "dft", "known_error": "We have no test on such magnets, and in our tests on 44 magnetic insulators of 3d metals HSE06 missed the measured gap by 0.7 eV on average."}, "notes": ["Coordinates of k are in the reciprocal axes of the conventional cell.", "The remaining notes are on the crystal's structure and ground state.", "r²SCAN+U can choose the wrong magnetic order, or give one to a crystal that really has none."], "caution": "The crystal's structure or ground state is in some doubt; see the notes after the results.", "values": {"band_gap_eV": 0.2, "gap_type": "direct", "valence_top_at": "zone-boundary point k = (0.5, 0.5, 0)", "conduction_bottom_at": "zone-boundary point k = (0.5, 0.5, 0)", "least_direct_gap_eV": 0.2, "sizes_of_the_largest_moments_within_atomic_spheres_μB": {"Ce": 0.48}}, "structure": {"cell": {"a": 14.196, "b": 8.219, "c": 7.957, "beta": 115.92}, "sites": [["Cs", "2a", 0, 0, 0], ["Cs", "4i", 0.2446, 0, 0.4603], ["Cs", "4i", 0.3538, 0, 0.9758], ["Ce", "4h", 0, 0.2492, 0.5], ["F", "4i", 0.0195, 0, 0.3632], ["F", "4i", 0.4135, 0, 0.3632], ["F", "8j", 0.0578, 0.3015, 0.2758], ["F", "8j", 0.17, 0.2005, 0.6978]], "relaxed_in": "r²SCAN+U (U = 1 eV on Ce)", "starting_structure": "a calculated one from the Alexandria database"}, "ground_state": {"method": "r²SCAN+U", "program": "dft", "energy_above_hull_meV_per_atom": 11, "band_gap_eV": 0.0, "magnetic_order": "ferromagnetic", "kind_of_order_is_decided_in_this_method": false}, "notes_on_the_results": {"notes": ["Both edges belong to the majority spin.", "The remaining notes are on the crystal's structure and ground state.", "The crystal's relaxation moved far from the starting structure.", "The magnetic order is undecided, since the lowest states are too close to rank with confidence.", "The crystal comes out as a metal with its U, which suits insulators: a U favours moments, and an order of charges or orbitals that would open a gap can be missed."]}, "run_times": {"this_property": ["HSE06 single point with band energies, 3 runs (19 atoms, 48 k-points, spin-polarised): from 7.0 min (bands at 3 k-points) to 8.9 min (bands at 7 k-points) on 32 vCPUs (Intel Xeon), summing to 23 min.", "PBEsol+U single point, 2 runs (19 atoms, 6 k-points, spin-polarised): 21 to 23 s each on 4 vCPUs (Intel Xeon).", "PBEsol+U search for the lowest filling of the orbitals (19 atoms, 6 k-points, spin-polarised, light settings): 2.6 min on 4 vCPUs (Intel Xeon).", "Together these used 13 vCPU-hours."]}}